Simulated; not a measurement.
{"formula": "C13H17NO3", "space_group": "P-1", "property": "orbital make-up of the electronic states", "method": {"name": "r²SCAN+rVV10, with Löwdin's projections of the states", "program": "our DFT code", "known_error": "In our tests on 61 crystals, our DFT code and VASP agreed within 0.05 eV on a centre and 1 point on a share nine times in ten, but another choice of orbitals often changes a share by 10 to 60% of itself, and typically moves a centre by 0.1 eV, or by 0.3 for an early metal's d and 0.7 for a metal's p."}, "notes": ["Our DFT code projects the states on free atoms' orbitals, made orthogonal by Löwdin's method, and our own script averages over energy, so counts and shares are approximate.", "A shell's centre is the mean energy of the middle 80% of its filled states, over all its element's atoms, and its marks are the means around their 10% and 90% points. Its count includes its share of the bonds, so a formally empty shell has one too.", "Energies are from the valence-band top, and states are counted down to −12 eV. A shell may have gaps between its marks, so its centre is a mean and needn't be a level. Weight in a distant band can pull a mark far out, and the centre too.", "The shares of the highest filled and the lowest empty state are means over any states that are degenerate with them. Those within 0.3 eV can differ, since a flatter band nearby can outweigh that state.", "The rest of the states lies in shells that aren't named, such as most elements' outer s, or in no orbital, as between the atoms.", "The remaining notes are on the crystal's structure and ground state.", "In a crystal of molecules, the gap in r²SCAN+rVV10 was typically 35 to 45% narrower than by G₀W₀ in our tests."], "caution": "Some of these results are doubtful; see the notes after them.", "structure": {"cell": {"a": 5.668, "b": 9.519, "c": 11.425, "alpha": 103.23, "beta": 92.74, "gamma": 104.67}, "sites": [["C", "2i", 0.0269, 0.3483, 0.0474], ["C", "2i", 0.1466, 0.9027, 0.7706], ["C", "2i", 0.1598, 0.846, 0.6481], ["C", "2i", 0.2047, 0.7536, 0.0236], ["C", "2i", 0.2067, 0.8537, 0.1276], ["C", "2i", 0.2326, 0.2786, 0.6499], ["C", "2i", 0.2886, 0.5118, 0.6045], ["C", "2i", 0.3512, 0.0001, 0.8447], ["C", "2i", 0.3823, 0.8848, 0.6008], ["C", "2i", 0.4153, 0.3454, 0.762], ["C", "2i", 0.411, 0.0201, 0.3247], ["C", "2i", 0.4239, 0.9586, 0.202], ["C", "2i", 0.4751, 0.5891, 0.7144], ["H", "2i", 0.0246, 0.1297, 0.1912], ["H", "2i", -0.0012, 0.7706, 0.5903], ["H", "2i", 0.031, 0.8557, 0.1611], ["H", "2i", 0.0464, 0.2798, 0.673], ["H", "2i", 0.1039, 0.5152, 0.628], ["H", "2i", 0.2337, 0.1629, 0.6104], ["H", "2i", 0.237, 0.9916, 0.3614], ["H", "2i", 0.252, 0.5164, 0.8381], ["H", "2i", 0.3325, 0.5671, 0.5316], ["H", "2i", 0.337, 0.0445, 0.9395], ["H", "2i", 0.3385, 0.4082, 0.3075], ["H", "2i", 0.3752, 0.7425, 0.9881], ["H", "2i", 0.3633, 0.2891, 0.8336], ["H", "2i", 0.3961, 0.8394, 0.506], ["H", "2i", 0.3996, 0.6589, 0.2577], ["H", "2i", 0.4383, 0.4421, 0.1164], ["H", "2i", 0.4645, 0.7033, 0.7517], ["O", "2i", 0.01, 0.446, 0.1401], ["O", "2i", 0.2292, 0.331, 0.0134], ["O", "2i", 0.2935, 0.3597, 0.5601], ["N", "2i", 0.4229, 0.505, 0.8089]], "relaxed_in": "r²SCAN+rVV10", "starting_structure": "a measured one from the Crystallography Open Database"}, "values": {"filled_shells": {"C 2p": {"electrons_per_atom": 2.8, "centre_eV": -4.78, "lower_mark_eV": -8.9, "upper_mark_eV": -1.1}, "H 1s": {"electrons_per_atom": 0.7, "centre_eV": -5.54, "lower_mark_eV": -9.8, "upper_mark_eV": -2.7}, "O 2p": {"electrons_per_atom": 4.7, "centre_eV": -2.82, "lower_mark_eV": -7.1, "upper_mark_eV": -0.3}, "N 2p": {"electrons_per_atom": 3.7, "centre_eV": -6.59, "lower_mark_eV": -10.4, "upper_mark_eV": -2.5}}, "shares_within_0.3_eV_of_the_valence_band_top_percent": {"O 2p": 50, "C 2p": 43, "N 2p": 3, "H 1s": 1, "the rest": 2}, "shares_within_0.3_eV_of_the_conduction_band_bottom_percent": {"C 2p": 86, "O 2p": 9, "H 1s": 1, "the rest": 4}, "shares_of_the_highest_filled_state_percent": {"C 2p": 88, "O 2p": 11, "the rest": 1}, "shares_of_the_lowest_empty_state_percent": {"C 2p": 87, "O 2p": 8, "the rest": 4}}, "ground_state": {"method": "r²SCAN+rVV10", "program": "our DFT code", "energy_above_hull_meV_per_atom": 164, "magnetic_order": "none"}, "notes_on_the_results": {"notes": ["What a shell has below the lowest energy that is counted, as in the 2s bands of N, O and F, is left out, so its count can be short. That limit may run through a band here, so the marks and centres of N 2p may depend on it.", "The remaining notes are on the crystal's structure and ground state.", "Its volume ends 6% smaller than in the measured structure from which it began. The calculation leaves out thermal and zero-point expansion."]}, "run_times": {"this_property": ["Our DFT code, r²SCAN+rVV10 single point with density of states (68 atoms, 45 k-points, 350-point k-mesh for the density of states): 2.1 min on 16 vCPUs (AMD EPYC)."]}}